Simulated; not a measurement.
{"formula": "SrGa2Al4", "space_group": "Cmmm", "property": "orbital make-up of the electronic states", "method": {"name": "r²SCAN, with Löwdin's projections of the states", "program": "our DFT code", "known_error": "In our tests on 61 crystals, our DFT code and VASP agreed within 0.05 eV on a centre and 1 point on a share nine times in ten, but another choice of orbitals often changes a share by 10 to 60% of itself, and typically moves a centre by 0.1 eV, or by 0.3 for an early metal's d and 0.7 for a metal's p."}, "notes": ["Our DFT code projects the states on free atoms' orbitals, made orthogonal by Löwdin's method, and our own script averages over energy, so counts and shares are approximate.", "A shell's centre is the mean energy of the middle 80% of its filled states, over all its element's atoms, and its marks are the means around their 10% and 90% points. Its count includes its share of the bonds, so a formally empty shell has one too.", "Energies are from the Fermi level, and states are counted down to −17 eV. A shell may have gaps between its marks, so its centre is a mean and needn't be a level. Weight in a distant band can pull a mark far out, and the centre too.", "Densities of states are of both spins, and are converged to about 5%, except beside narrow peaks and in dips. Those at the Fermi level are averaged over about 0.1 eV, so beside a steep edge they take in its tail.", "The rest of the states lies in shells that aren't named, such as most elements' outer s, or in no orbital, as between the atoms. Most metals' empty p shells aren't projected on, so their neighbours' counts and shares take in part of that weight.", "The empty d shell of Sr is projected on for the shares, and not for the counts.", "The d shell of Sr is wide enough to take in part of the neighbours' states, so its weight at the Fermi level can be too high."], "structure": {"cell": {"a": 4.308, "b": 15.074, "c": 4.257}, "sites": [["Sr", "2a", 0, 0, 0], ["Ga", "4j", 0, 0.4128, 0.5], ["Al", "4i", 0, 0.3082, 0], ["Al", "4j", 0, 0.1872, 0.5]], "relaxed_in": "r²SCAN", "starting_structure": "a calculated one from the Alexandria database"}, "values": {"filled_shells": {"Ga 4s": {"electrons_per_atom": 1.2, "centre_eV": -6.59, "lower_mark_eV": -9.6, "upper_mark_eV": -1.8}, "Ga 4p": {"electrons_per_atom": 2.5, "centre_eV": -3.2, "lower_mark_eV": -7.1, "upper_mark_eV": -0.8}, "Al 3p": {"electrons_per_atom": 2.1, "centre_eV": -4.24, "lower_mark_eV": -8.9, "upper_mark_eV": -1.0}}, "states_at_the_fermi_level_per_eV_per_atom": 0.39, "mean_states_per_eV_per_atom_in_ranges_from_the_fermi_level": {"−1.5 to 0 eV": 0.32, "−0.3 to 0 eV": 0.34, "0 to 0.3 eV": 0.44, "0 to 1.5 eV": 0.45}, "shares_at_the_fermi_level_percent": {"Al 3p": 34, "Ga 4p": 25, "Sr 4d": 12, "Ga 4s": 4, "the rest": 25}, "states_at_the_fermi_level_per_eV_per_atom_of_its_element": {"Sr 4d": 0.33, "Ga 4s": 0.053, "Ga 4p": 0.34, "Al 3p": 0.23}}, "ground_state": {"method": "r²SCAN", "program": "our DFT code", "energy_above_hull_meV_per_atom": 69, "magnetic_order": "none"}, "notes_on_the_results": {"notes": ["Within 1.5 eV of the Fermi level the density of states, per eV and atom and averaged over about 0.1 eV, is highest (0.55) at +1.40 eV. Within 1.5 eV of the Fermi level it is lowest (0.27) at −0.35 eV."]}, "run_times": {"this_property": ["Our DFT code, r²SCAN single point with density of states, 2 runs (7 atoms, 648 k-points, 16×16×16 k-mesh for the density of states): 20 to 24 s each on 16 vCPUs (AMD EPYC).", "Of these, the runs added for the analysis of the shells (methods run: r²SCAN) used 5.3 vCPU-minutes.", "Of these, the runs added for the analysis of the Fermi level (methods run: r²SCAN) used 6.4 vCPU-minutes.", "A calculation may also rest on runs that weren't added for it."]}}